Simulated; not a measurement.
{"formula": "BaGa2SnS6", "space_group": "C2/c", "property": "band gap", "method": {"name": "HSE06, without phonons or spin–orbit coupling, but for the values that name the coupling", "program": "dft", "known_error": "In our tests on 150 semiconductors to which it gave 1 to 4 eV, HSE06 missed the measured gap by 0.3 eV on average, and was up to about 1 eV too narrow in ionic ones."}, "notes": ["The change that spin–orbit coupling makes to the gap is from HSE06 made self-consistent with it."], "caution": "The crystal's structure or ground state is in some doubt; see the notes after the results.", "structure": {"cell": {"a": 12.714, "b": 11.274, "c": 6.95, "beta": 107.73}, "sites": [["Ba", "4e", 0, 0.1775, 0.25], ["Ga", "8f", 0.2091, 0.0909, 0.7772], ["Sn", "4e", 0, 0.6055, 0.25], ["S", "8f", 0.1026, 0.4168, 0.1331], ["S", "8f", 0.1329, 0.0349, 0.0127], ["S", "8f", 0.1504, 0.2784, 0.6696]], "relaxed_in": "r²SCAN+rVV10", "starting_structure": "a calculated one from the Alexandria database"}, "values": {"band_gap_eV": 1.29, "gap_type": "direct", "valence_top_at": "Γ", "conduction_bottom_at": "Γ", "least_direct_gap_eV": 1.29, "band_gap_with_spin_orbit_eV": 1.26, "least_direct_gap_with_spin_orbit_eV": 1.26}, "ground_state": {"method": "r²SCAN+rVV10", "program": "dft", "energy_above_hull_meV_per_atom": 81, "band_gap_eV": 0.76, "band_gap_with_spin_orbit_eV": 0.73, "magnetic_order": "none"}, "notes_on_the_results": {"notes": ["The remaining notes are on the crystal's structure and ground state.", "The crystal's relaxation moved far from the starting structure."]}, "run_times": {"this_property": ["HSE06 single point with band energies (20 atoms, 36 k-points, bands at 4 k-points): 33 s on 32 vCPUs (AMD EPYC).", "HSE06 single point (20 atoms, 12 k-points): 14 s on 16 vCPUs (AMD EPYC).", "HSE06+SOC single point (20 atoms, 12 k-points): 1.9 min on 16 vCPUs (AMD EPYC).", "Together these used 52 vCPU-minutes."]}}